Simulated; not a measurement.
{"formula": "Ba6IrBi2", "space_group": "P2_1/c", "property": "relaxed structure and formation energy", "method": {"name": "r²SCAN+rVV10", "program": "dft"}, "notes": ["The values with spin–orbit coupling rest on a further run, with no atom moved and the spins started along c. All the others leave it out. In our tests on four compounds of Pb, formation energies lay 0.12 eV per atom below measured enthalpies on average without the coupling, and 0.03 below with it.", "The hull is built from a list of measured and predicted phases of these elements, in the same method. Most of those were relaxed by a learned potential and then loosely by DFT, which in a few left the potential's cell as it was.", "In our tests the cohesive energies of 22 transition metals missed by 0.4 eV per atom on average, and a compound carries its elements' errors in proportion.", "Without spin–orbit coupling, which lowers free atoms of Tl, Pb, Bi and Po, the cohesive energy is too high.", "A label such as Ba1 counts that element's sites, in the structure's order.", "The formation energy is relative to bcc Ba, fcc Ir and rhombohedral Bi.", "Our list of phases has no other structure of this formula, so none was compared.", "r²SCAN+rVV10 can give a metal moments that are too large, or that the real one lacks, and can choose the wrong order."], "caution": "Some of these results are doubtful; see the notes after them.", "structure": {"cell": {"a": 7.855, "b": 9.351, "c": 13.375, "beta": 124.31}, "sites": [["Ba", "4e", 0.1341, 0.0348, 0.255], ["Ba", "4e", 0.2121, 0.7058, 0.0568], ["Ba", "4e", 0.3741, 0.1618, 0.0539], ["Ir", "2a", 0, 0, 0], ["Bi", "4e", 0.2937, 0.1071, 0.7427]], "relaxed_in": "r²SCAN+rVV10", "before_relaxation": {"source": "a calculated one from the Alexandria database", "space_group": "P2_1/c", "cell": {"a": 8.097, "b": 9.096, "c": 14.067, "beta": 124.72}, "sites": [["Ba", "4e", 0.1425, 0.0319, 0.2513], ["Ba", "4e", 0.2263, 0.7026, 0.0543], ["Ba", "4e", 0.3634, 0.1739, 0.0525], ["Ir", "2a", 0, 0, 0], ["Bi", "4e", 0.2796, 0.0932, 0.7458]]}}, "values": {"formation_energy_eV_per_atom": -0.72, "energy_above_hull_meV_per_atom": 57, "cohesive_energy_eV_per_atom": 3.61, "band_gap_eV": 0.0, "states_at_fermi_level_per_eV_per_atom": 0.24, "unenhanced_sommerfeld_coefficient_mJ_per_K2_per_mol_of_atoms": 0.57, "density_g_per_cm3": 5.87, "volume_Å3_per_atom": 45.09, "magnetic_order": "ferromagnetic", "kind_of_order_is_decided_in_this_method": true, "net_moment_μB_per_formula_unit": 0.98, "formation_energy_with_spin_orbit_eV_per_atom": -0.698, "band_gap_with_spin_orbit_eV": 0.0, "states_at_fermi_level_with_spin_orbit_per_eV_per_atom": 0.33, "dimensions_of_bonding": 3, "is_polar": false, "nearest_neighbours_Å": {"Ba–Ir": 2.97, "Ba–Bi": 3.54}, "neighbours": {"Ba1": "1 Ir at 2.97 Å and 2 Bi at 3.61 and 3.63 Å", "Ba2": "1 Ir at 3.08 Å and 3 Bi (1 at 3.66, 1 at 3.69 and 1 at 3.84 Å)", "Ba3": "1 Ir at 3.01 Å and 3 Bi (1 at 3.54, 1 at 3.64 and 1 at 3.88 Å)", "Ir": "6 Ba (2 at 2.97, 2 at 3.01 and 2 at 3.08 Å) [octahedron, angles 86 to 94°]", "Bi": "8 Ba at 3.54 to 3.88 Å"}, "lowest_mixture_of_other_formulas": [{"formula": "Ba5IrBi2", "space_group": "Pnma", "share_of_atoms": 0.684, "formation_energy_eV_per_atom": -0.864, "structure_is_by_analogy": true}, {"formula": "Ba6Ir", "space_group": "Pnma", "share_of_atoms": 0.179, "formation_energy_eV_per_atom": -0.159, "structure_is_from": "Alexandria"}, {"formula": "Ba5Bi3", "space_group": "P6_3/mcm", "share_of_atoms": 0.137, "formation_energy_eV_per_atom": -1.155, "structure_is_from": "the Materials Project"}], "energy_above_that_mixture_meV_per_atom": 57}, "notes_on_the_results": {"notes": ["DFT reaches this structure both by itself and after a learned potential has taken the relaxation's first steps. No distortion of lower symmetry was looked for, except any that an order of spins or orbitals brings, so the crystal may be unstable against one.", "The states at the Fermi level are averaged over about 0.1 eV. Its bands overlap so little that this average may be what gives it most of them, so they and the Sommerfeld coefficient are only rough.", "It has no gap, as the valence and conduction bands overlap, by at least 0.09 eV.", "With spin–orbit coupling it has no gap, as the valence and conduction bands, of both spins together, overlap by at least 0.08 eV. Without it there is none, as they overlap by at least 0.09 eV. The two overlaps come from different k-points, so a change in them needn't all be the coupling's."], "on_the_method": {"known_error": "On compounds with a large volume per atom in our tests, it missed measured formation enthalpies by 0.06 eV per atom and volumes by 1.7% on average. Its competing phases and elements may have used any of our builds. Put on one zero, their energies agreed within 0.13 meV per atom in nine of ten, but about one magnetic run in fifty ended in another state."}}, "run_times": {"relaxation_and_ground_state": ["The learned potential PET-MAD, first guess at the structure, which DFT may not use (18 atoms): 14 s on 4 vCPUs (AMD EPYC).", "r²SCAN+rVV10 single point, 11 runs: from 9 s (18 atoms, 12 k-points, spin-polarised) to 2.0 min (18 atoms, 54 k-points, spin-polarised, light settings) on 16 vCPUs, summing to 9.0 min.", "r²SCAN+rVV10 relaxation, 5 runs (18 atoms): from 40 s (54 k-points, 8 steps) to 2.5 min (120 k-points, spin-polarised, 2 steps) on 16 vCPUs, summing to 7.4 min.", "r²SCAN+rVV10 single point with band energies, 4 runs (18 atoms, 120 k-points, spin-polarised): from 96 s (bands at 120 k-points) to 4.5 min (bands at 92 k-points) on 16 vCPUs, summing to 11 min.", "r²SCAN+rVV10 single point with density of states (18 atoms, 36 k-points, 288-point k-mesh for the density of states, spin-polarised): 77 s on 16 vCPUs (Intel Xeon).", "r²SCAN+rVV10+SOC single point with density of states (18 atoms, 36 k-points, 288-point k-mesh for the density of states): 5.8 min on 16 vCPUs (Intel Xeon).", "r²SCAN+rVV10+SOC single point with band energies (18 atoms, 36 k-points, bands at 16 k-points): 81 s on 16 vCPUs (AMD EPYC).", "Together these used 9.6 vCPU-hours."]}}